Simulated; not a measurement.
{"material": "amorphous Hf₀.₅Ti₀.₅O₁.₇₁N₀.₁₉ on 4H-SiC", "family": "amorphous insulators on GaN and silicon carbide", "design": {"channel": "4H-SiC", "host": "Hf", "guest": "Ti", "share": 0.5, "nitrogen": 0.1}, "what": "one periodic stack of amorphous Hf₀.₅Ti₀.₅O₁.₇₁N₀.₁₉ and 4H-SiC(0001), with two interfaces", "formula": "Hf17Ti17C120H24N8O68Si120", "method": "Quenched from the melt with the learned potential PET-MAD, and partly relaxed in r²SCAN with the channel's inner planes held. The barriers use this stack's line-up, HSE06 edges for the channel, and dielectric-dependent PBE0 edges for the vibrating glass. The channel is two mirrored halves, whose backs are capped with hydrogen and face each other across a gap.", "check_against_measurements": {"summary": "Barriers for holes were compared with 18 photoemission values from three groups, mostly of simple oxides on GaN. A change of insulator within one group's values was 0.63 eV off, against 1.03 eV for predicting no change, but among the metal oxides alone it was hardly better than predicting no change. Barriers for electrons failed the same check (1.6 eV off, no better than no change), and oxynitrides, the interface's own dipole and the other properties are unchecked.", "properties": {"barrier for holes": {"bar": "missed, with an error in a change of 0.63 eV, where 0.5 was allowed and predicting no change gives 1.03", "least_change_taken_as_resolved": "0.65 eV"}}, "failed": {"barrier for electrons": "an error in a change of 1.63 eV, against a bar of 0.50 and 1.60 for predicting no change"}}, "known_limit": "Against 12 measured cases on GaN and SiC, ten of this method's conduction edges were within about 0.8 eV, as often high as low. MgO's was about 3 eV too low, and that of an oxide of Al and Ti 1.5 eV too high. So a change in the barrier for electrons between insulators was no better than predicting none.", "caveats": ["By our own rule, a cell is partly crystallised if its cations' strongest Bragg peak is over half a perfect crystal's. Glassy ones have 0.15 to 0.4 of it, and some lie between.", "The hybrid's gaps of these glasses can miss those of real films by about 2 eV either way. Silica's is 9.9 eV against a measured 8.9 (Afanas'ev and Stesmans, 2000), and MgO's barriers on GaN are 2.3 eV for holes and 0.1 for electrons, against a measured 1.2 and 2.8 (Supardan and colleagues, 2019)."], "against_photoemission": "This very pair wasn't compared. In the check's Al₂Hf₂O₇ on 4H-SiC, the insulator's conduction edge over the channel's valence edge is 0.24 eV below one group's measured value, and the barrier for holes is 1.01 eV above one group's measured value. In the check's HfO₂ on 4H-SiC, the insulator's conduction edge over the channel's valence edge is 0.23 eV above one group's measured value, and the barrier for holes is 0.57 eV above one group's measured value. Nitrogen moves the valence edge, and this design may miss by another amount.", "quench_ps": 13.8, "partly_crystallised": false, "strongest_bragg_peak_of_the_cations": 0.429, "barriers_ev": {"electrons": -0.143, "holes": 1.312}, "r2scan_gap_at_one_k_point_ev": 1.269, "largest_force_left_ev_angstrom": 0.042, "structure_from_learned_potential": {"lattice_angstrom": [[9.228, 5.328, 0.0], [-9.228, 5.328, 0.0], [0.0, 0.0, 43.42]], "sites_fractional": [["Si", 0.9993, 0.5038, 0.6312], ["Si", 0.1689, 0.8364, 0.6303], ["Si", 0.9989, 0.0031, 0.6318], ["Si", 0.1634, 0.3359, 0.6312], ["Si", 0.3335, 0.6712, 0.63], ["Si", 0.3362, 0.1711, 0.6322], ["Si", 0.4967, 0.5043, 0.6302], ["Si", 0.6674, 0.8375, 0.6302], ["Si", 0.5029, 0.005, 0.6307], ["Si", 0.6629, 0.3361, 0.6324], ["Si", 0.8353, 0.6714, 0.6316], ["Si", 0.8308, 0.1687, 0.6313], ["C", 0.1665, 0.669, 0.6161], ["C", 0.3348, 0.0036, 0.6169], ["C", 0.1671, 0.1686, 0.6178], ["C", 0.33, 0.5026, 0.6162], ["C", 0.5011, 0.8371, 0.6161], ["C", 0.4989, 0.3377, 0.6168], ["C", 0.668, 0.6701, 0.6169], ["C", 0.8338, 0.0035, 0.6164], ["C", 0.667, 0.1717, 0.6167], ["C", 0.8311, 0.5025, 0.6176], ["C", 0.0014, 0.8374, 0.6171], ["C", 0.9968, 0.3356, 0.6169], ["Si", 0.1666, 0.6669, 0.5729], ["Si", 0.3336, 0.0008, 0.5733], ["Si", 0.1668, 0.1667, 0.5738], ["Si", 0.3324, 0.5002, 0.573], ["Si", 0.5002, 0.8341, 0.5729], ["Si", 0.4998, 0.3339, 0.5734], ["Si", 0.6671, 0.6671, 0.5732], ["Si", 0.8335, 0.0008, 0.5731], ["Si", 0.6669, 0.1678, 0.5733], ["Si", 0.8325, 0.5001, 0.5737], ["Si", 0.0002, 0.8342, 0.5733], ["Si", 0.9991, 0.3336, 0.5734], ["C", 0.1667, 0.5, 0.5588], ["C", 0.3333, 0.8333, 0.5588], ["C", 0.1667, 1.0, 0.5588], ["C", 0.3333, 0.3333, 0.5588], ["C", 0.5, 0.6667, 0.5588], ["C", 0.5, 0.1667, 0.5588], ["C", 0.6667, 0.5, 0.5588], ["C", 0.8333, 0.8333, 0.5588], ["C", 0.6667, 1.0, 0.5588], ["C", 0.8333, 0.3333, 0.5588], ["C", 0.0, 0.6667, 0.5588], ["C", 0.0, 0.1667, 0.5588], ["Si", 0.1667, 0.5, 0.5152], ["Si", 0.3333, 0.8333, 0.5152], ["Si", 0.1667, 1.0, 0.5152], ["Si", 0.3333, 0.3333, 0.5152], ["Si", 0.5, 0.6667, 0.5152], ["Si", 0.5, 0.1667, 0.5152], ["Si", 0.6667, 0.5, 0.5152], ["Si", 0.8333, 0.8333, 0.5152], ["Si", 0.6667, 1.0, 0.5152], ["Si", 0.8333, 0.3333, 0.5152], ["Si", 0.0, 0.6667, 0.5152], ["Si", 0.0, 0.1667, 0.5152], ["C", 0.1667, 0.6667, 0.5006], ["C", 0.3333, 0.0, 0.5006], ["C", 0.1667, 0.1667, 0.5006], ["C", 0.3333, 0.5, 0.5006], ["C", 0.5, 0.8333, 0.5006], ["C", 0.5, 0.3333, 0.5006], ["C", 0.6667, 0.6667, 0.5006], ["C", 0.8333, 0.0, 0.5006], ["C", 0.6667, 0.1667, 0.5006], ["C", 0.8333, 0.5, 0.5006], ["C", 0.0, 0.8333, 0.5006], ["C", 0.0, 0.3333, 0.5006], ["Si", 0.1667, 0.6667, 0.4572], ["Si", 0.3333, 0.0, 0.4572], ["Si", 0.1667, 0.1667, 0.4572], ["Si", 0.3333, 0.5, 0.4572], ["Si", 0.5, 0.8333, 0.4572], ["Si", 0.5, 0.3333, 0.4572], ["Si", 0.6667, 0.6667, 0.4572], ["Si", 0.8333, 0.0, 0.4572], ["Si", 0.6667, 0.1667, 0.4572], ["Si", 0.8333, 0.5, 0.4572], ["Si", 0.0, 0.8333, 0.4572], ["Si", 0.0, 0.3333, 0.4572], ["C", 1.0, 0.5, 0.4428], ["C", 0.1667, 0.8333, 0.4428], ["C", 0.0, 0.0, 0.4428], ["C", 0.1667, 0.3333, 0.4428], ["C", 0.3333, 0.6667, 0.4428], ["C", 0.3333, 0.1667, 0.4428], ["C", 0.5, 0.5, 0.4428], ["C", 0.6667, 0.8333, 0.4428], ["C", 0.5, 1.0, 0.4428], ["C", 0.6667, 0.3333, 0.4428], ["C", 0.8333, 0.6667, 0.4428], ["C", 0.8333, 0.1667, 0.4428], ["Si", 1.0, 0.5, 0.3992], ["Si", 0.1667, 0.8333, 0.3992], ["Si", 0.0, 0.0, 0.3992], ["Si", 0.1667, 0.3333, 0.3992], ["Si", 0.3333, 0.6667, 0.3992], ["Si", 0.3333, 0.1667, 0.3992], ["Si", 0.5, 0.5, 0.3992], ["Si", 0.6667, 0.8333, 0.3992], ["Si", 0.5, 1.0, 0.3992], ["Si", 0.6667, 0.3333, 0.3992], ["Si", 0.8333, 0.6667, 0.3992], ["Si", 0.8333, 0.1667, 0.3992], ["C", 0.1667, 0.6667, 0.3847], ["C", 0.3333, 0.0, 0.3847], ["C", 0.1667, 0.1667, 0.3847], ["C", 0.3333, 0.5, 0.3847], ["C", 0.5, 0.8333, 0.3847], ["C", 0.5, 0.3333, 0.3847], ["C", 0.6667, 0.6667, 0.3847], ["C", 0.8333, 0.0, 0.3847], ["C", 0.6667, 0.1667, 0.3847], ["C", 0.8333, 0.5, 0.3847], ["C", 0.0, 0.8333, 0.3847], ["C", 0.0, 0.3333, 0.3847], ["H", 0.1667, 0.6667, 0.36], ["H", 0.3333, 0.0, 0.36], ["H", 0.1667, 0.1667, 0.36], ["H", 0.3333, 0.5, 0.36], ["H", 0.5, 0.8333, 0.36], ["H", 0.5, 0.3333, 0.36], ["H", 0.6667, 0.6667, 0.36], ["H", 0.8333, 0.0, 0.36], ["H", 0.6667, 0.1667, 0.36], ["H", 0.8333, 0.5, 0.36], ["H", 0.0, 0.8333, 0.36], ["H", 0.0, 0.3333, 0.36], ["Si", 0.0016, 0.5044, 0.9982], ["Si", 0.1619, 0.8348, 0.9983], ["Si", 0.0, 0.0044, 0.9994], ["Si", 0.1667, 0.34, 0.0], ["Si", 0.3346, 0.6754, 0.0001], ["Si", 0.3318, 0.1719, 0.0], ["Si", 0.4992, 0.5029, 0.9994], ["Si", 0.6648, 0.8368, 0.9989], ["Si", 0.5003, 0.0038, 0.9982], ["Si", 0.6624, 0.3377, 0.9998], ["Si", 0.8306, 0.6716, 0.9997], ["Si", 0.8337, 0.1725, 0.9995], ["C", 0.1656, 0.6708, 0.0139], ["C", 0.3317, 0.0029, 0.0131], ["C", 0.1657, 0.1717, 0.014], ["C", 0.3335, 0.506, 0.0138], ["C", 0.5005, 0.839, 0.0143], ["C", 0.4975, 0.3364, 0.0148], ["C", 0.664, 0.6698, 0.014], ["C", 0.8328, 0.0036, 0.0132], ["C", 0.6654, 0.1708, 0.0138], ["C", 0.8331, 0.5034, 0.0128], ["C", 0.9986, 0.8375, 0.0144], ["C", 1.0, 0.3379, 0.0142], ["Si", 0.1663, 0.6674, 0.0576], ["Si", 0.3331, 0.0003, 0.0572], ["Si", 0.1664, 0.1673, 0.0578], ["Si", 0.3335, 0.5012, 0.0577], ["Si", 0.5002, 0.8345, 0.0578], ["Si", 0.4996, 0.3336, 0.0581], ["Si", 0.666, 0.6673, 0.0577], ["Si", 0.8331, 0.0003, 0.0574], ["Si", 0.6662, 0.1672, 0.0575], ["Si", 0.8336, 0.5005, 0.0573], ["Si", 1.0, 0.8341, 0.0577], ["Si", 0.9999, 0.3343, 0.0577], ["C", 0.1667, 0.5, 0.0724], ["C", 0.3333, 0.8333, 0.0724], ["C", 0.1667, 1.0, 0.0724], ["C", 0.3333, 0.3333, 0.0724], ["C", 0.5, 0.6667, 0.0724], ["C", 0.5, 0.1667, 0.0724], ["C", 0.6667, 0.5, 0.0724], ["C", 0.8333, 0.8333, 0.0724], ["C", 0.6667, 1.0, 0.0724], ["C", 0.8333, 0.3333, 0.0724], ["C", 0.0, 0.6667, 0.0724], ["C", 0.0, 0.1667, 0.0724], ["Si", 0.1667, 0.5, 0.116], ["Si", 0.3333, 0.8333, 0.116], ["Si", 0.1667, 1.0, 0.116], ["Si", 0.3333, 0.3333, 0.116], ["Si", 0.5, 0.6667, 0.116], ["Si", 0.5, 0.1667, 0.116], ["Si", 0.6667, 0.5, 0.116], ["Si", 0.8333, 0.8333, 0.116], ["Si", 0.6667, 1.0, 0.116], ["Si", 0.8333, 0.3333, 0.116], ["Si", 0.0, 0.6667, 0.116], ["Si", 0.0, 0.1667, 0.116], ["C", 0.1667, 0.6667, 0.1305], ["C", 0.3333, 0.0, 0.1305], ["C", 0.1667, 0.1667, 0.1305], ["C", 0.3333, 0.5, 0.1305], ["C", 0.5, 0.8333, 0.1305], ["C", 0.5, 0.3333, 0.1305], ["C", 0.6667, 0.6667, 0.1305], ["C", 0.8333, 0.0, 0.1305], ["C", 0.6667, 0.1667, 0.1305], ["C", 0.8333, 0.5, 0.1305], ["C", 0.0, 0.8333, 0.1305], ["C", 0.0, 0.3333, 0.1305], ["Si", 0.1667, 0.6667, 0.174], ["Si", 0.3333, 0.0, 0.174], ["Si", 0.1667, 0.1667, 0.174], ["Si", 0.3333, 0.5, 0.174], ["Si", 0.5, 0.8333, 0.174], ["Si", 0.5, 0.3333, 0.174], ["Si", 0.6667, 0.6667, 0.174], ["Si", 0.8333, 0.0, 0.174], ["Si", 0.6667, 0.1667, 0.174], ["Si", 0.8333, 0.5, 0.174], ["Si", 0.0, 0.8333, 0.174], ["Si", 0.0, 0.3333, 0.174], ["C", 1.0, 0.5, 0.1883], ["C", 0.1667, 0.8333, 0.1883], ["C", 0.0, 0.0, 0.1883], ["C", 0.1667, 0.3333, 0.1883], ["C", 0.3333, 0.6667, 0.1883], ["C", 0.3333, 0.1667, 0.1883], ["C", 0.5, 0.5, 0.1883], ["C", 0.6667, 0.8333, 0.1883], ["C", 0.5, 1.0, 0.1883], ["C", 0.6667, 0.3333, 0.1883], ["C", 0.8333, 0.6667, 0.1883], ["C", 0.8333, 0.1667, 0.1883], ["Si", 1.0, 0.5, 0.232], ["Si", 0.1667, 0.8333, 0.232], ["Si", 0.0, 0.0, 0.232], ["Si", 0.1667, 0.3333, 0.232], ["Si", 0.3333, 0.6667, 0.232], ["Si", 0.3333, 0.1667, 0.232], ["Si", 0.5, 0.5, 0.232], ["Si", 0.6667, 0.8333, 0.232], ["Si", 0.5, 1.0, 0.232], ["Si", 0.6667, 0.3333, 0.232], ["Si", 0.8333, 0.6667, 0.232], ["Si", 0.8333, 0.1667, 0.232], ["C", 0.1667, 0.6667, 0.2465], ["C", 0.3333, 0.0, 0.2465], ["C", 0.1667, 0.1667, 0.2465], ["C", 0.3333, 0.5, 0.2465], ["C", 0.5, 0.8333, 0.2465], ["C", 0.5, 0.3333, 0.2465], ["C", 0.6667, 0.6667, 0.2465], ["C", 0.8333, 0.0, 0.2465], ["C", 0.6667, 0.1667, 0.2465], ["C", 0.8333, 0.5, 0.2465], ["C", 0.0, 0.8333, 0.2465], ["C", 0.0, 0.3333, 0.2465], ["H", 0.1667, 0.6667, 0.2711], ["H", 0.3333, 0.0, 0.2711], ["H", 0.1667, 0.1667, 0.2711], ["H", 0.3333, 0.5, 0.2711], ["H", 0.5, 0.8333, 0.2711], ["H", 0.5, 0.3333, 0.2711], ["H", 0.6667, 0.6667, 0.2711], ["H", 0.8333, 0.0, 0.2711], ["H", 0.6667, 0.1667, 0.2711], ["H", 0.8333, 0.5, 0.2711], ["H", 0.0, 0.8333, 0.2711], ["H", 0.0, 0.3333, 0.2711], ["Hf", 0.6068, 0.4971, 0.8053], ["O", 0.8539, 0.6909, 0.6698], ["O", 0.6621, 0.4154, 0.8429], ["O", 0.355, 0.1763, 0.6697], ["O", 0.9453, 0.081, 0.9059], ["Hf", 0.2768, 0.9027, 0.7606], ["Ti", 0.2673, 0.776, 0.8622], ["N", 0.1518, 0.8362, 0.9585], ["O", 0.335, 0.3224, 0.9118], ["O", 0.19, 0.6198, 0.8315], ["O", 0.4167, 0.3125, 0.7938], ["O", 0.1385, 0.2954, 0.783], ["Ti", 0.8024, 0.8133, 0.8292], ["O", 0.9675, 0.2913, 0.8388], ["O", 0.8373, 0.5002, 0.7253], ["O", 0.6547, 0.6841, 0.7122], ["Ti", 0.4722, 0.6458, 0.6945], ["O", 0.4572, 0.556, 0.7814], ["O", 0.9076, 0.8731, 0.8628], ["O", 0.9554, 0.4714, 0.7917], ["O", 0.6633, 0.1745, 0.7221], ["O", 0.9712, 0.3196, 0.7281], ["O", 0.6444, 0.3286, 0.67], ["O", 0.3382, 0.6845, 0.9618], ["O", 0.3306, 0.7524, 0.7747], ["Hf", 0.0011, 0.6583, 0.6988], ["O", 0.1999, 0.0279, 0.7794], ["O", 0.6603, 0.1665, 0.8393], ["O", 0.1683, 0.347, 0.9617], ["O", 0.8219, 0.1554, 0.6693], ["O", 0.1877, 0.7387, 0.7218], ["Hf", 0.3212, 0.0041, 0.9356], ["Ti", 0.462, 0.7128, 0.7614], ["Ti", 0.1308, 0.9921, 0.8631], ["O", 0.174, 0.8269, 0.6683], ["Hf", 0.1416, 0.4441, 0.8619], ["O", 0.4967, 0.8341, 0.7162], ["Ti", 0.7879, 0.5064, 0.8826], ["O", 0.6179, 0.8628, 0.7776], ["O", 0.3653, 0.5455, 0.7273], ["Hf", 0.7812, 0.9883, 0.8803], ["N", 0.5116, 0.0085, 0.6705], ["Hf", 0.5883, 0.9904, 0.8076], ["O", 0.1111, 0.3531, 0.9043], ["O", 0.3282, 0.1778, 0.9612], ["Hf", 0.6917, 0.1995, 0.9351], ["O", 0.8308, 0.6855, 0.9625], ["O", 0.9184, 0.5134, 0.8483], ["Hf", 0.825, 0.3243, 0.7541], ["Hf", 0.0258, 0.204, 0.7021], ["Hf", 0.9797, 0.1558, 0.8082], ["N", 0.5031, 0.0039, 0.9579], ["Hf", 0.3135, 0.3584, 0.7572], ["O", 0.1344, 0.8235, 0.845], ["Ti", 0.7892, 0.3495, 0.8228], ["O", 0.6243, 0.6545, 0.8384], ["N", 0.4478, 0.0476, 0.7879], ["O", 0.8254, 0.0015, 0.7157], ["O", 0.9148, 0.6736, 0.9004], ["Hf", 0.508, 0.0765, 0.8726], ["O", 0.1472, 0.3302, 0.668], ["Ti", 0.3447, 0.8586, 0.6949], ["O", 0.001, 0.5214, 0.6684], ["Ti", 0.9167, 0.7833, 0.7714], ["O", 0.0212, 0.5074, 0.9605], ["Ti", 0.0356, 0.6359, 0.8155], ["O", 0.3985, 0.6242, 0.9115], ["O", 0.6537, 0.8358, 0.9612], ["N", 0.1543, 0.0084, 0.9062], ["O", 0.1619, 0.6065, 0.8907], ["O", 0.4958, 0.1887, 0.9117], ["Ti", 0.665, 0.0339, 0.6982], ["O", 0.8603, 0.6836, 0.8119], ["N", 0.6464, 0.0406, 0.9021], ["O", 0.8334, 0.1839, 0.9619], ["O", 0.0094, 0.0107, 0.961], ["N", 0.5071, 0.3548, 0.7269], ["O", 0.9368, 0.7996, 0.7256], ["O", 0.6952, 0.3695, 0.7876], ["O", 0.4835, 0.521, 0.6673], ["O", 0.3395, 0.0949, 0.8505], ["Ti", 0.5033, 0.5892, 0.8819], ["O", 0.9815, 0.9983, 0.67], ["Hf", 0.9821, 0.8211, 0.934], ["O", 0.346, 0.6882, 0.6682], ["O", 0.7201, 0.6193, 0.7656], ["Ti", 0.3447, 0.1229, 0.8066], ["O", 0.6063, 0.5, 0.8984], ["O", 0.4972, 0.4876, 0.9619], ["O", 0.1047, 0.118, 0.8384], ["O", 0.7852, 0.3613, 0.9024], ["Hf", 0.1792, 0.5258, 0.933], ["Ti", 0.6747, 0.527, 0.7278], ["O", 0.3516, 0.8907, 0.9005], ["Ti", 0.4974, 0.2116, 0.6992], ["O", 0.0697, 0.7505, 0.7771], ["Hf", 0.5215, 0.8359, 0.93], ["O", 0.6686, 0.8384, 0.6683], ["O", 0.7971, 0.176, 0.7875], ["O", 0.77, 0.9805, 0.8328], ["O", 0.9054, 0.928, 0.7904], ["N", 0.4474, 0.8882, 0.8449], ["O", 0.1843, 0.2182, 0.7255], ["Hf", 0.1295, 0.1854, 0.928], ["O", 0.6425, 0.7904, 0.8941], ["Ti", 0.8314, 0.852, 0.6974], ["Ti", 0.4931, 0.3639, 0.9316], ["O", 0.6444, 0.3335, 0.9617], ["O", 0.3464, 0.4884, 0.8571], ["O", 0.3634, 0.0126, 0.7194]]}, "structure_after_r2scan": {"lattice_angstrom": [[9.228, 5.328, 0.0], [-9.228, 5.328, 0.0], [0.0, 0.0, 43.42]], "sites_fractional": [["Si", 0.9998, 0.4992, 0.6313], ["Si", 0.1689, 0.8321, 0.6307], ["Si", 0.999, 0.9988, 0.6319], ["Si", 0.164, 0.332, 0.6317], ["Si", 0.3338, 0.6668, 0.6302], ["Si", 0.3355, 0.1666, 0.6322], ["Si", 0.4975, 0.5001, 0.6305], ["Si", 0.6677, 0.8333, 0.6306], ["Si", 0.5027, 0.001, 0.6311], ["Si", 0.6635, 0.332, 0.6328], ["Si", 0.8354, 0.6667, 0.6318], ["Si", 0.8316, 0.1646, 0.6316], ["C", 0.1669, 0.6655, 0.6163], ["C", 0.3345, 0.9998, 0.6171], ["C", 0.1671, 0.1652, 0.6181], ["C", 0.3307, 0.4989, 0.6166], ["C", 0.5013, 0.8334, 0.6165], ["C", 0.4994, 0.334, 0.6172], ["C", 0.6683, 0.6663, 0.6172], ["C", 0.8339, 0.9997, 0.6167], ["C", 0.6675, 0.1682, 0.6171], ["C", 0.8315, 0.4986, 0.6179], ["C", 0.0015, 0.8335, 0.6175], ["C", 0.9977, 0.3319, 0.6172], ["Si", 0.1668, 0.6662, 0.573], ["Si", 0.3335, 0.0, 0.5734], ["Si", 0.1667, 0.1661, 0.5738], ["Si", 0.3324, 0.4996, 0.5731], ["Si", 0.5004, 0.8336, 0.573], ["Si", 0.4998, 0.3333, 0.5735], ["Si", 0.6672, 0.6665, 0.5733], ["Si", 0.8335, 0.0, 0.5732], ["Si", 0.6669, 0.1672, 0.5735], ["Si", 0.8324, 0.4994, 0.5737], ["Si", 0.0003, 0.8335, 0.5735], ["Si", 0.9992, 0.3329, 0.5735], ["C", 0.1667, 0.5, 0.5588], ["C", 0.3333, 0.8333, 0.5588], ["C", 0.1667, 1.0, 0.5588], ["C", 0.3333, 0.3333, 0.5588], ["C", 0.5, 0.6667, 0.5588], ["C", 0.5, 0.1667, 0.5588], ["C", 0.6667, 0.5, 0.5588], ["C", 0.8333, 0.8333, 0.5588], ["C", 0.6667, 1.0, 0.5588], ["C", 0.8333, 0.3333, 0.5588], ["C", 0.0, 0.6667, 0.5588], ["C", 0.0, 0.1667, 0.5588], ["Si", 0.1667, 0.5, 0.5152], ["Si", 0.3333, 0.8333, 0.5152], ["Si", 0.1667, 1.0, 0.5152], ["Si", 0.3333, 0.3333, 0.5152], ["Si", 0.5, 0.6667, 0.5152], ["Si", 0.5, 0.1667, 0.5152], ["Si", 0.6667, 0.5, 0.5152], ["Si", 0.8333, 0.8333, 0.5152], ["Si", 0.6667, 1.0, 0.5152], ["Si", 0.8333, 0.3333, 0.5152], ["Si", 0.0, 0.6667, 0.5152], ["Si", 0.0, 0.1667, 0.5152], ["C", 0.1667, 0.6667, 0.5006], ["C", 0.3333, 0.0, 0.5006], ["C", 0.1667, 0.1667, 0.5006], ["C", 0.3333, 0.5, 0.5006], ["C", 0.5, 0.8333, 0.5006], ["C", 0.5, 0.3333, 0.5006], ["C", 0.6667, 0.6667, 0.5006], ["C", 0.8333, 0.0, 0.5006], ["C", 0.6667, 0.1667, 0.5006], ["C", 0.8333, 0.5, 0.5006], ["C", 0.0, 0.8333, 0.5006], ["C", 0.0, 0.3333, 0.5006], ["Si", 0.1667, 0.6667, 0.4572], ["Si", 0.3333, 0.0, 0.4572], ["Si", 0.1667, 0.1667, 0.4572], ["Si", 0.3333, 0.5, 0.4572], ["Si", 0.5, 0.8333, 0.4572], ["Si", 0.5, 0.3333, 0.4572], ["Si", 0.6667, 0.6667, 0.4572], ["Si", 0.8333, 0.0, 0.4572], ["Si", 0.6667, 0.1667, 0.4572], ["Si", 0.8333, 0.5, 0.4572], ["Si", 0.0, 0.8333, 0.4572], ["Si", 0.0, 0.3333, 0.4572], ["C", 1.0, 0.5, 0.4428], ["C", 0.1667, 0.8333, 0.4428], ["C", 0.0, 0.0, 0.4428], ["C", 0.1667, 0.3333, 0.4428], ["C", 0.3333, 0.6667, 0.4428], ["C", 0.3333, 0.1667, 0.4428], ["C", 0.5, 0.5, 0.4428], ["C", 0.6667, 0.8333, 0.4428], ["C", 0.5, 1.0, 0.4428], ["C", 0.6667, 0.3333, 0.4428], ["C", 0.8333, 0.6667, 0.4428], ["C", 0.8333, 0.1667, 0.4428], ["Si", 1.0, 0.5, 0.3992], ["Si", 0.1667, 0.8333, 0.3992], ["Si", 0.0, 0.0, 0.3992], ["Si", 0.1667, 0.3333, 0.3992], ["Si", 0.3333, 0.6667, 0.3992], ["Si", 0.3333, 0.1667, 0.3992], ["Si", 0.5, 0.5, 0.3992], ["Si", 0.6667, 0.8333, 0.3992], ["Si", 0.5, 1.0, 0.3992], ["Si", 0.6667, 0.3333, 0.3992], ["Si", 0.8333, 0.6667, 0.3992], ["Si", 0.8333, 0.1667, 0.3992], ["C", 0.1667, 0.6667, 0.3847], ["C", 0.3333, 0.0, 0.3847], ["C", 0.1667, 0.1667, 0.3847], ["C", 0.3333, 0.5, 0.3847], ["C", 0.5, 0.8333, 0.3847], ["C", 0.5, 0.3333, 0.3847], ["C", 0.6667, 0.6667, 0.3847], ["C", 0.8333, 0.0, 0.3847], ["C", 0.6667, 0.1667, 0.3847], ["C", 0.8333, 0.5, 0.3847], ["C", 0.0, 0.8333, 0.3847], ["C", 0.0, 0.3333, 0.3847], ["H", 0.1667, 0.6667, 0.36], ["H", 0.3333, 0.0, 0.36], ["H", 0.1667, 0.1667, 0.36], ["H", 0.3333, 0.5, 0.36], ["H", 0.5, 0.8333, 0.36], ["H", 0.5, 0.3333, 0.36], ["H", 0.6667, 0.6667, 0.36], ["H", 0.8333, 0.0, 0.36], ["H", 0.6667, 0.1667, 0.36], ["H", 0.8333, 0.5, 0.36], ["H", 0.0, 0.8333, 0.36], ["H", 0.0, 0.3333, 0.36], ["Si", 0.0034, 0.5002, 0.9986], ["Si", 0.1601, 0.8306, 0.9982], ["Si", 0.0023, 0.0012, 0.0009], ["Si", 0.1671, 0.3337, 0.0006], ["Si", 0.3339, 0.6697, 0.0001], ["Si", 0.3328, 0.1665, 0.0003], ["Si", 0.5001, 0.4975, 0.9997], ["Si", 0.6649, 0.8317, 0.9994], ["Si", 0.5008, 0.9981, 0.9985], ["Si", 0.6634, 0.333, 1.0], ["Si", 0.8318, 0.6695, 0.9998], ["Si", 0.8347, 0.168, 0.0001], ["C", 0.1662, 0.6676, 0.0138], ["C", 0.332, 0.9983, 0.0131], ["C", 0.1681, 0.1685, 0.0147], ["C", 0.334, 0.5014, 0.0136], ["C", 0.5002, 0.8336, 0.0144], ["C", 0.4984, 0.3319, 0.015], ["C", 0.6643, 0.6655, 0.0142], ["C", 0.833, 0.9994, 0.0136], ["C", 0.6662, 0.1669, 0.014], ["C", 0.8341, 0.5005, 0.0125], ["C", 0.9986, 0.8336, 0.015], ["C", 0.001, 0.3338, 0.0145], ["Si", 0.1664, 0.6671, 0.0575], ["Si", 0.333, 0.9993, 0.0572], ["Si", 0.1671, 0.167, 0.0581], ["Si", 0.3336, 0.5004, 0.0577], ["Si", 0.4999, 0.8335, 0.0578], ["Si", 0.4996, 0.3328, 0.0581], ["Si", 0.666, 0.6664, 0.0577], ["Si", 0.8329, 0.9995, 0.0576], ["Si", 0.6661, 0.1664, 0.0576], ["Si", 0.8338, 0.5, 0.0571], ["Si", 0.9999, 0.8333, 0.058], ["Si", 0.0001, 0.3336, 0.0579], ["C", 0.1667, 0.5, 0.0724], ["C", 0.3333, 0.8333, 0.0724], ["C", 0.1667, 1.0, 0.0724], ["C", 0.3333, 0.3333, 0.0724], ["C", 0.5, 0.6667, 0.0724], ["C", 0.5, 0.1667, 0.0724], ["C", 0.6667, 0.5, 0.0724], ["C", 0.8333, 0.8333, 0.0724], ["C", 0.6667, 1.0, 0.0724], ["C", 0.8333, 0.3333, 0.0724], ["C", 0.0, 0.6667, 0.0724], ["C", 0.0, 0.1667, 0.0724], ["Si", 0.1667, 0.5, 0.116], ["Si", 0.3333, 0.8333, 0.116], ["Si", 0.1667, 1.0, 0.116], ["Si", 0.3333, 0.3333, 0.116], ["Si", 0.5, 0.6667, 0.116], ["Si", 0.5, 0.1667, 0.116], ["Si", 0.6667, 0.5, 0.116], ["Si", 0.8333, 0.8333, 0.116], ["Si", 0.6667, 1.0, 0.116], ["Si", 0.8333, 0.3333, 0.116], ["Si", 0.0, 0.6667, 0.116], ["Si", 0.0, 0.1667, 0.116], ["C", 0.1667, 0.6667, 0.1305], ["C", 0.3333, 0.0, 0.1305], ["C", 0.1667, 0.1667, 0.1305], ["C", 0.3333, 0.5, 0.1305], ["C", 0.5, 0.8333, 0.1305], ["C", 0.5, 0.3333, 0.1305], ["C", 0.6667, 0.6667, 0.1305], ["C", 0.8333, 0.0, 0.1305], ["C", 0.6667, 0.1667, 0.1305], ["C", 0.8333, 0.5, 0.1305], ["C", 0.0, 0.8333, 0.1305], ["C", 0.0, 0.3333, 0.1305], ["Si", 0.1667, 0.6667, 0.174], ["Si", 0.3333, 0.0, 0.174], ["Si", 0.1667, 0.1667, 0.174], ["Si", 0.3333, 0.5, 0.174], ["Si", 0.5, 0.8333, 0.174], ["Si", 0.5, 0.3333, 0.174], ["Si", 0.6667, 0.6667, 0.174], ["Si", 0.8333, 0.0, 0.174], ["Si", 0.6667, 0.1667, 0.174], ["Si", 0.8333, 0.5, 0.174], ["Si", 0.0, 0.8333, 0.174], ["Si", 0.0, 0.3333, 0.174], ["C", 1.0, 0.5, 0.1883], ["C", 0.1667, 0.8333, 0.1883], ["C", 0.0, 0.0, 0.1883], ["C", 0.1667, 0.3333, 0.1883], ["C", 0.3333, 0.6667, 0.1883], ["C", 0.3333, 0.1667, 0.1883], ["C", 0.5, 0.5, 0.1883], ["C", 0.6667, 0.8333, 0.1883], ["C", 0.5, 1.0, 0.1883], ["C", 0.6667, 0.3333, 0.1883], ["C", 0.8333, 0.6667, 0.1883], ["C", 0.8333, 0.1667, 0.1883], ["Si", 1.0, 0.5, 0.232], ["Si", 0.1667, 0.8333, 0.232], ["Si", 0.0, 0.0, 0.232], ["Si", 0.1667, 0.3333, 0.232], ["Si", 0.3333, 0.6667, 0.232], ["Si", 0.3333, 0.1667, 0.232], ["Si", 0.5, 0.5, 0.232], ["Si", 0.6667, 0.8333, 0.232], ["Si", 0.5, 1.0, 0.232], ["Si", 0.6667, 0.3333, 0.232], ["Si", 0.8333, 0.6667, 0.232], ["Si", 0.8333, 0.1667, 0.232], ["C", 0.1667, 0.6667, 0.2465], ["C", 0.3333, 0.0, 0.2465], ["C", 0.1667, 0.1667, 0.2465], ["C", 0.3333, 0.5, 0.2465], ["C", 0.5, 0.8333, 0.2465], ["C", 0.5, 0.3333, 0.2465], ["C", 0.6667, 0.6667, 0.2465], ["C", 0.8333, 0.0, 0.2465], ["C", 0.6667, 0.1667, 0.2465], ["C", 0.8333, 0.5, 0.2465], ["C", 0.0, 0.8333, 0.2465], ["C", 0.0, 0.3333, 0.2465], ["H", 0.1667, 0.6667, 0.2711], ["H", 0.3333, 0.0, 0.2711], ["H", 0.1667, 0.1667, 0.2711], ["H", 0.3333, 0.5, 0.2711], ["H", 0.5, 0.8333, 0.2711], ["H", 0.5, 0.3333, 0.2711], ["H", 0.6667, 0.6667, 0.2711], ["H", 0.8333, 0.0, 0.2711], ["H", 0.6667, 0.1667, 0.2711], ["H", 0.8333, 0.5, 0.2711], ["H", 0.0, 0.8333, 0.2711], ["H", 0.0, 0.3333, 0.2711], ["Hf", 0.6151, 0.4788, 0.8052], ["O", 0.8521, 0.6803, 0.6704], ["O", 0.6645, 0.3937, 0.8431], ["O", 0.3524, 0.1667, 0.6699], ["O", 0.9321, 0.0065, 0.912], ["Hf", 0.2834, 0.8851, 0.7608], ["Ti", 0.2694, 0.7524, 0.8627], ["N", 0.1452, 0.8327, 0.9586], ["O", 0.3342, 0.31, 0.913], ["O", 0.1916, 0.5967, 0.8325], ["O", 0.4273, 0.2964, 0.7923], ["O", 0.1469, 0.2717, 0.7847], ["Ti", 0.8043, 0.7927, 0.8293], ["O", 0.9628, 0.2733, 0.8383], ["O", 0.8427, 0.4862, 0.7255], ["O", 0.6563, 0.6766, 0.7134], ["Ti", 0.4745, 0.6378, 0.6947], ["O", 0.4563, 0.536, 0.7829], ["O", 0.9139, 0.8482, 0.8617], ["O", 0.9604, 0.4529, 0.792], ["O", 0.6675, 0.1558, 0.7229], ["O", 0.9781, 0.3051, 0.7296], ["O", 0.6455, 0.3217, 0.6706], ["O", 0.3351, 0.673, 0.9616], ["O", 0.3349, 0.7336, 0.7755], ["Hf", 0.0036, 0.6484, 0.6988], ["O", 0.2138, 0.0114, 0.7819], ["O", 0.6626, 0.1451, 0.8399], ["O", 0.1695, 0.3342, 0.962], ["O", 0.8237, 0.1485, 0.6698], ["O", 0.1899, 0.7259, 0.722], ["Hf", 0.3208, 0.9869, 0.936], ["Ti", 0.4656, 0.6914, 0.7625], ["Ti", 0.1394, 0.9814, 0.8627], ["O", 0.1752, 0.8204, 0.6689], ["Hf", 0.1397, 0.4177, 0.8622], ["O", 0.4988, 0.8249, 0.7163], ["Ti", 0.7908, 0.4927, 0.8828], ["O", 0.624, 0.8352, 0.7799], ["O", 0.3719, 0.5327, 0.7277], ["Hf", 0.7864, 0.9685, 0.8818], ["N", 0.5107, 0.0038, 0.6711], ["Hf", 0.5937, 0.9674, 0.8084], ["O", 0.0915, 0.3169, 0.9045], ["O", 0.3312, 0.1669, 0.9613], ["Hf", 0.6916, 0.1863, 0.9357], ["O", 0.8328, 0.6882, 0.9628], ["O", 0.9219, 0.4975, 0.8486], ["Hf", 0.8259, 0.3051, 0.7539], ["Hf", 0.0294, 0.1923, 0.7017], ["Hf", 0.9798, 0.1358, 0.8083], ["N", 0.5039, 0.9936, 0.9584], ["Hf", 0.3181, 0.3407, 0.7573], ["O", 0.141, 0.8038, 0.8462], ["Ti", 0.794, 0.3286, 0.8235], ["O", 0.6275, 0.632, 0.8392], ["N", 0.4612, 0.0284, 0.787], ["O", 0.8289, 0.9909, 0.7165], ["O", 0.9115, 0.6581, 0.9021], ["Hf", 0.5116, 0.0571, 0.8733], ["O", 0.1507, 0.3251, 0.6687], ["Ti", 0.345, 0.8472, 0.6945], ["O", 0.0021, 0.5122, 0.6687], ["Ti", 0.9159, 0.7596, 0.7713], ["O", 0.0274, 0.4989, 0.961], ["Ti", 0.0398, 0.6155, 0.8156], ["O", 0.4004, 0.6045, 0.9126], ["O", 0.6512, 0.8263, 0.9617], ["N", 0.1666, 0.0006, 0.9051], ["O", 0.1617, 0.5794, 0.8911], ["O", 0.4979, 0.1732, 0.9117], ["Ti", 0.6669, 0.0205, 0.6977], ["O", 0.8564, 0.6575, 0.811], ["N", 0.6558, 0.0283, 0.9029], ["O", 0.8355, 0.1774, 0.9626], ["O", 0.0211, 0.011, 0.9633], ["N", 0.5126, 0.3381, 0.7272], ["O", 0.9385, 0.7878, 0.7257], ["O", 0.7005, 0.3477, 0.7884], ["O", 0.4875, 0.5131, 0.6679], ["O", 0.3454, 0.08, 0.8498], ["Ti", 0.503, 0.5691, 0.8824], ["O", 0.9832, 0.9915, 0.6703], ["Hf", 0.973, 0.8208, 0.9327], ["O", 0.3464, 0.6803, 0.6686], ["O", 0.7196, 0.5946, 0.7641], ["Ti", 0.3665, 0.1105, 0.8061], ["O", 0.6073, 0.4828, 0.8991], ["O", 0.4994, 0.4768, 0.9622], ["O", 0.0963, 0.1101, 0.8434], ["O", 0.7893, 0.3502, 0.9032], ["Hf", 0.1788, 0.5051, 0.9338], ["Ti", 0.677, 0.5102, 0.725], ["O", 0.3566, 0.8693, 0.9019], ["Ti", 0.4944, 0.1935, 0.6977], ["O", 0.0737, 0.7362, 0.778], ["Hf", 0.5193, 0.82, 0.9298], ["O", 0.6687, 0.8325, 0.669], ["O", 0.8024, 0.1561, 0.7876], ["O", 0.775, 0.9606, 0.8339], ["O", 0.915, 0.9089, 0.7913], ["N", 0.4516, 0.8685, 0.846], ["O", 0.1853, 0.203, 0.7257], ["Hf", 0.1291, 0.1687, 0.9286], ["O", 0.6406, 0.7729, 0.8937], ["Ti", 0.8322, 0.8406, 0.6977], ["Ti", 0.4935, 0.3495, 0.9325], ["O", 0.6441, 0.3227, 0.9619], ["O", 0.3439, 0.4641, 0.8585], ["O", 0.3657, 0.0, 0.7202]]}, "definitions": "The barrier for holes is the channel's valence edge less the insulator's, and that for electrons is the insulator's conduction edge less the channel's. By our own rule, the glass's valence edge passes over one filled level for every 20 anions, which in oxides usually puts it 0.2 to 0.7 eV under the highest, and with nitrogen can put it further. Its conduction edge passes over up to as many empty levels that are spread over fewer than ten atoms.", "run_times": ["r²SCAN and HSE06 on the channel's crystal (8 atoms): 8 s on 16 vCPUs (Intel Xeon).", "melt, quench and vibrations of the glass with PET-MAD, 6 runs (99 atoms): 1,106 to 1,254 s each on 4 vCPUs (Intel Xeon).", "r²SCAN relaxation of the glass in the DFT code, 6 runs (99 atoms): 275 to 883 s each on 16 vCPUs (AMD EPYC, Intel Xeon).", "levels of the glass in the DFT code, once with HSE06 and twice with dielectric-dependent PBE0, 6 runs (99 atoms): 352 to 771 s each on 16 vCPUs (AMD EPYC).", "melt and quench of the insulator on the channel with PET-MAD, 10 runs (278 atoms): 705 to 2,109 s each on 16 vCPUs (AMD EPYC, Intel Xeon).", "r²SCAN relaxation of the stack in the DFT code, 10 runs (374 atoms): 266 to 608 s each on 16 vCPUs (AMD EPYC)."]}